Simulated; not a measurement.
{"formula": "AgPtAsS2", "space_group": "Cmc2_1", "property": "band gap under pressure", "method": {"name": "r²SCAN, from cells of slightly less and more volume with the shape and atoms relaxed, at 0 K", "program": "dft", "known_error": "In our tests of r²SCAN on nine mostly stiff crystals without moments, the gap's dE/d ln V was on average 1.0 eV from the measured one and its dE/dP 7 meV per GPa, though a soft crystal's error per GPa can be many times that."}, "notes": ["The slopes leave out spin–orbit coupling, which can change them.", "The remaining notes are on the crystal's structure and ground state.", "r²SCAN puts Cu's and Ag's filled d levels too high, so such a compound's gap is typically 0.6 to 1.1 eV too narrow, and can close."], "caution": "Some of these results are doubtful; see the notes after them.", "structure": {"cell": {"a": 3.789, "b": 17.255, "c": 5.93}, "sites": [["Ag", "4a", 0, 0.0373, 0], ["Pt", "4a", 0, 0.316, 0.0099], ["As", "4a", 0, 0.2676, 0.4019], ["S", "4a", 0, 0.0989, 0.6107], ["S", "4a", 0, 0.3695, 0.6374]], "relaxed_in": "r²SCAN", "starting_structure": "a calculated one, made by putting other elements into a structure from the Materials Project or the Crystallography Open Database and relaxing it with the learned potential PET-OMat"}, "values": {"gap_slope_with_pressure_meV_per_GPa": null, "gap_slope_with_log_volume_eV": null, "least_direct_gap_slope_with_log_volume_eV": -1.46, "hydrostatic_bulk_modulus_GPa": 102}, "ground_state": {"method": "r²SCAN", "program": "dft", "energy_above_hull_meV_per_atom": 0, "band_gap_eV": 0.24, "band_gap_with_spin_orbit_eV": 0.21, "magnetic_order": "none"}, "notes_on_the_results": {"notes": ["With 1% less and more volume (steps of 0.01 in ln V), and the shape and atoms relaxed, the pressure changes by +1.04 and −0.99 GPa, which is a bulk modulus of 102 GPa. Each 1% of volume changes a by 0.39%, b by 0.32% and c by 0.29%.", "The r²SCAN gap changes by +4 meV when squeezed and by −8 meV when stretched. Those make no single slope, as the bottom of the conduction bands moves to another k-point when squeezed. The squeezed side alone gives a dE/d ln V of −0.35 eV and the stretched side −0.84, and neither counts as a result.", "The least direct gap changes by +15 meV when squeezed and by −14 meV when stretched, so its dE/d ln V is −1.46 eV and its dE/dP is 14.4 meV per GPa."]}, "run_times": {"this_property": ["r²SCAN relaxation in a fixed cell, 6 runs (10 atoms, 240 k-points): from 10 s (1 step) to 27 s (5 steps) on 16 vCPUs (AMD EPYC), summing to 2.0 min.", "r²SCAN single point with band energies, 3 runs (10 atoms, 120 k-points, bands at 155 k-points): 13 to 16 s each on 16 vCPUs (AMD EPYC), summing to 44 s.", "Together these used 44 vCPU-minutes."]}}